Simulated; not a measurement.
{"film": "Ir", "face": "Ir(111)", "precursor": "Ir(hfac)(CO)2", "co_reactants": ["O2", "CH3OH"], "abbreviations": {"Hhfac": "hexafluoroacetylacetone (enol), C5H2O2F6", "hfac": "hexafluoroacetylacetonate, C5HO2F6"}, "about": "A calculated cycle of thermal atomic layer deposition (ALD), in growth on one face of the film itself, so it says nothing of nucleation on another material. Its values are calculated, and use a measurement only where they say so. The precursor and the process may never have been tried, and volatility wasn't calculated. * marks an adsorbed species, (g) a gas and (s) a solid. Formulas show which atoms are joined, and no multiple bonds.", "caveat": "In rev-vdW-DF2's tests of this slab with Cl, CO and an adatom, a finer k-mesh than the energies' moved an energy of adsorption by up to 0.02 eV (1.0%), a wider cell (where the site was the same) by 0.05 eV (2.3%), and more held layers by 0.06 eV (2.9%), where the percentages are of those energies' mean size.", "series": ["Thermal ALD on Ir(111) with O2 and then CH3OH, in which the metal's precursor changes", "Thermal ALD on Ir(111) from Ir(hfac)(CO)2, in which the co-reactant changes", "Thermal ALD from Ir(hfac)(CO)2 and O2 and then CH3OH, in which the film or its face changes"], "conditions": "Ir(hfac)(CO)2 at 10 Pa for 2 s, then O2 at 100 Pa for 10 s, then CH3OH at 100 Pa for 10 s, each followed by 5 s in vacuum.", "method": {"slab": "The slab was cut from the crystal at rev-vdW-DF2's lattice (a = 3.859 Å), and is 11.1 Å thick, with its lowest 67% of atoms held.", "dft": "Plane-wave PAW DFT in our DFT code. Each adsorbed fragment and each step was calculated alone on a slab about 11 to 14 Å wide. Learned potentials proposed poses and paths, and rev-vdW-DF2 gave the structures and the adsorbates' harmonic vibrations. r²SCAN+rVV10, optB88-vdW and RPBE are single points on those. optB88-vdW is close kin to rev-vdW-DF2, so their agreement shows little. RPBE has no dispersion, and can leave a molecule unbound on those structures, which acts as a false barrier to its landing, so its kinetics means little for bulky precursors.", "network": "The steps were listed by rule: the loss of each ligand, the scissions of small fragments, chosen transfers of H and of ligands, and the ways to volatile products. A step outside that list may be faster. A metal complex or silane that any of our cycles doses is taken only in the pose in which it lands, even where a step makes it on the face. Some have a form that is lower by 0.2 to about 2 eV, so such a step can be far too slow. A larger ligand breaks down only by the one or two routes that a rough search with the learned potential PET-MAD found easiest, and takes H in one order. That choice matters: for one Ru precursor, adding other cycles' carbon fragments cut the growth 7 to 600 times, and the precursor's own deposition thousands of times.", "rates": "Harmonic transition-state theory, on the adsorbates' own modes less a saddle's lowest, with those under 50 cm⁻¹ raised to that, and ideal gases with their full entropy. There's no tunnelling, and equivalent paths count once. Diffusion and a molecule's landing in its adsorbed state are assumed to have no barrier. An atom joins or leaves a solid, with no barrier, as a bare adatom. On a flat face a lone one usually lies well above the solid, so the last ligand may leave more easily at a real step or island. A metal atom can also do so with one of the face's O, as at a kink, and in a further run with one halogen. Either can give etching, which may or may not be real. Where DFT's layers of a compound film's own elements, or of Al or Zn, gather into islands, atoms also pass straight between those and the solids, which can speed etching as well as growth, though a step's values are a lone adatom's. Other atoms first have to leave theirs.", "simulation": "Our own mean-field rate equations, with 15 sites a nm² and nothing fitted to measurements, ran from the clean face for up to 100 cycles. Residues can go on building up for thousands, so even a growth that isn't marked as still changing may later fall, or stop. By-products never return, one with a metal, Si or B but no C or H leaves no faster than its vapour pressure in that functional allows (where it isn't also a reactant, and the calculated solids and 100 Pa of O2 can make it up; RPBE's is often many powers of ten above the others', and can give false etching), and the face keeps its structure. In a cycle, residues stay on top and block the face, and a solid that their chemical potentials favour is only noted. The precursor was also run by itself, on the steps that all its cycles on this face share, and once more with its metal's carbides, nitrides, oxides and phosphides free to grow and one atomic layer of the film within reach. Any carbon of its own can also become graphite, with no barrier, in a third such run, and in no other. In those three its own O, and its N except on a nitride, are crowded as its other fragments are. No other solid has a surface of its own, so the model can miss the growth of an oxide that ends a real window. The cycles ended sooner only where they repeated exactly, or were very slow to integrate. Any others are marked as still changing if their deposit varied by over 5% plus 0.005 atoms a nm² in the last 30, unless they swing. A swing's mean can depend on the time steps. Bare foreign adatoms that are under 1e-20 a site name no solid, unless the face also holds islands of them, or bare carbon chains.", "crowding": "A fragment's binding weakens as in DFT's layers of it, or of one with the same two or more atoms other than H, and steeply beyond the densest, which a small cell can make too sharp for a large ligand. Any other, and NH3, is raised by the layer's spreading pressure times its van der Waals footprint, and if it's volatile by at most its binding. Any attraction in DFT's layers is left out, unless single atoms gather into islands. A gas with a calculated vapour pressure counts as volatile above 1e-4 Pa, a sharp switch that can itself start or stop the growth. Only this cycle's own layers lend their curves, so another cycle on this face may crowd the same fragment differently. A molecule that may lie on top of the layer takes almost no room, so one that evaporates slowly can pile up past a layer. A metal complex's saddle is raised as its reactants are, and any other by the mean of its two sides. There are no hydrogen bonds between unlike species, so NH3 and H2O are hindered too much. In 5678 of our rev-vdW-DF2 calculations of a fragment or a saddle in a layer of another, made after this rule was chosen, the mean rise was 0.52 eV, and 0.80 eV by this rule, whose mean error was 0.50 eV (77% of the rises' mean size). 40% of those layers were of O, CO, Cl or F, and 75% on pure metals. A full layer can jam, since a step's products need their whole size in it, which can give a false lack of growth. Growth can be very sensitive to those sizes: making one residue 7% smaller cut one cycle's a hundredfold, and giving fragments that differ only in H their own sizes, in place of one, moved some onsets by over 200 K, in several functionals alike. The model also assumes that H crowds only H, that bare metal atoms crowd only each other, that a co-reactant's own O, N, halogen, Si, B, Al or Zn species crowd only each other (but for O beside a halide or oxide precursor), and that all the rest crowd each other. In DFT's layers those groups do crowd each other. The assumption stands in for a real layer's defects and for reactions on top of it, so the groups' amounts can add up to more than a real face holds. One further run has a single group. Where a layer was calculated in two cells, and its lone fragment binds more strongly in the wider one than in the narrower, that gain is left out, as is any smaller repulsion."}, "checks_against_measurements": ["This model missed our pass mark against published processes (70% of each outcome right, and temperatures within 50 K, better than guessing their median and 75% in order). So did an earlier version, whose cases guided its changes. It ran at its own doses, on flat faces, and is fitted to no case, but wasn't built blind to any. Growth counted, self-limited or not, at any temperature that the paper tried, unless one foreign solid stayed favoured. The figures are rev-vdW-DF2's. Its new cases are too few for a pass. Of 6 processes that grew the metal, it grew it in 3, but all of those are just old cases with one more dose. In 6 that grew an oxide or a nitride, it grew no metal, but nothing else either. For 7 precursors, its temperatures of decomposition were a mean 219 K from the published ones (42% of the absolute temperature; +162 K with its sign), or 120 K (23%; +40 K) if their carbon can become graphite, against 85 K for guessing their median. Many of the published ones are only upper bounds, and one is disputed. On the old cases, which are no test of the changes, it grew the metal in 19 of the 24 that did (RPBE in 4, and rev-vdW-DF2 in 2 if every adsorbate crowds every other), and wrongly in 3 of the 11 that didn't. It was off by 78 K (16%; +58 K) in 18 lowest reported temperatures of growth, against 47 K for guessing, and by 267 K (50%; +255 K) in 8 of decomposition, or 126 K (24%; +37 K) with graphite, against 86 K. Temperatures outside 50 to 650 °C count as those ends, and without graphite 9 of the 15 precursors didn't decompose below 650 °C. Most of the processes that grew the metal burn the ligands of Ru, Rh or Ir, and none confirms the model's growth from a chloride, or of a silicide or an aluminide.", "Against the tabulated enthalpies of 26 whole reactions of 12 precursors (halides, carbonyls and RuO₄), for each molecule of precursor, the mean absolute error was 1.57 eV (47% of the mean size) in rev-vdW-DF2, 1.59 (47%) in r²SCAN+rVV10, 1.94 (57%) in optB88-vdW and 1.76 (52%) in RPBE. Every one was too far uphill in every method, so the methods' spread doesn't show this error. VASP repeated three of them in all but RPBE, and was a further 0.05 to 0.36 eV uphill (2% to 13% of the error). In rev-vdW-DF2, 93 differences between them of over 0.3 eV (5.1 on average) were 15% off, and 95% had the right sign. So rev-vdW-DF2 missed our pass mark (0.5 eV and 15%). For 3 that burn two precursors' ligands, the mean absolute error was 5.53 eV (8.9% of the mean size) in rev-vdW-DF2, 4.46 (7.1%) in r²SCAN+rVV10, 5.67 (9.1%) in optB88-vdW and 4.88 (7.8%) in RPBE. So rev-vdW-DF2 missed our pass mark (the same).", "Against 15 barriers of small molecules on Ru, Rh, Ir and NiAl, derived from measurements (three are those of functionals that match molecular beams, one of them RPBE), the mean absolute error was 0.41 eV (46% of the mean size) in rev-vdW-DF2, 0.50 (55%) in r²SCAN+rVV10, 0.35 (39%) in optB88-vdW and 0.16 (18%) in RPBE. On average rev-vdW-DF2 put the 7 from the gas 0.56 eV (77%) too low, the 5 splittings on the surface 0.29 eV (31%) too low and the 3 recombinations 0.28 eV (22%) too high. In rev-vdW-DF2, 29 differences between them of over 0.2 eV (0.87 on average) were 58% off, and 86% had the right sign. So rev-vdW-DF2 missed our pass mark (0.2 eV and 25%, with differences under 50% off and 85% right in sign). RPBE met it. Trends between faces are barely tested. No measured case had a halogen, a precursor or a large ligand, or was on Mo or a silicide.", "Against 9 binding energies of H, O and small molecules on Ru, Rh and Ir, derived from measurements, the mean absolute error was 0.33 eV (29% of the mean size) in rev-vdW-DF2, 0.49 (43%) in r²SCAN+rVV10, 0.33 (29%) in optB88-vdW and 0.29 (25%) in RPBE. In rev-vdW-DF2, all of them were too strong. RPBE's error is mostly that of NH₃ and two alkanes, which it binds too weakly or not at all. In rev-vdW-DF2, 7 differences between them of over 0.2 eV (0.61 on average) were 25% off, and 100% had the right sign. So rev-vdW-DF2 missed our pass mark (0.2 eV and 25%, with differences under 50% off and 85% right in sign). Trends between faces are barely tested. No measured case had a halogen, a precursor or a large ligand, or was on Mo or a compound."], "this_network": {"fragments": 76, "steps": {"with a saddle": 130, "with an estimated top": 4, "dropped, since a fragment of theirs falls apart by itself": 1, "left out for want of a value": 1}, "layers": 12, "left_out": ["CH3CH* + O* → CH3C* + OH*"]}, "how_steps_are_given": "Each functional's list is the reaction energy and the barrier (electronic, in eV), and log10 of the rate constant per second at 200, 300 and 400 °C. All are for the bare face, and count from reactants that lie apart, so crowding changes them. A rate is the constant times each reactant's coverage, and a landing's is for one site at its dose's pressure. The bonds and the prefactor are rev-vdW-DF2's, and the prefactor goes with the electronic barrier at 300 °C. The lists of fastest steps rank only scissions, chosen transfers and desorption, and not additions or most other reverse steps, which may be faster.", "cycle": {"simulation": "rev-vdW-DF2's at 275 °C", "outcome": "self-limited growth", "its last cycle's balance for each Ir atom, to two figures, without traces but with side reactions, which an endless supply of gas can make huge": "Ir(hfac)(CO)2(g) + 57 CH3OH(g) + 6.3 O2(g) → Ir(s) + 0.31 CF3CHO(g) + 1.3 CF2O(g) + 7.6 CO2(g) + 4.6 HCHO(g) + 50 CO(g) + 110 H2(g) + 2.3 H2O(g) + 2.4 HF(g)", "route": "One closed route along that cycle's net flows, for one unit of Ir. Others run beside it, so its net reaction needn't be the balance.", "net": {"reaction": "Ir(hfac)(CO)2(g) + CH3OH(g) + 7/2 O2(g) → Ir(s) + 3 CF2O(g) + 3 CO2(g) + 2 CO(g) + 3/2 H2(g) + H2O(g)", "electronic energy, and free energy at 200, 300 and 400 °C with each gas at 1 bar, in eV": {"rev-vdW-DF2": [-12.58, -16.48, -17.19, -17.91], "r²SCAN+rVV10": [-12.07, -15.96, -16.68, -17.39], "optB88-vdW": [-12.53, -16.43, -17.14, -17.85], "RPBE": [-12.92, -16.82, -17.53, -18.25]}, "agreement": "The functionals agree on the sign at 300 °C, where they differ by up to 0.85 eV, or 5% of its mean size.", "by_other_methods": {"about": "Enthalpy at 298 K, partly from measurement. The gases and the solid's free atoms are in each method, in Gaussians, with rev-vdW-DF2's vibrations. The atoms condense by their elements' measured enthalpies of sublimation (CRC Handbook, 2000), and a compound forms from its elements in rev-vdW-DF2. It has no spin–orbit coupling, whose lowering of a heavy atom would put deposition further downhill. No rate or simulation uses it. Against the tabulated enthalpies of 12 reductions of gaseous halides and oxides by H₂, the mean absolute error was 0.46 eV (20% of the mean size) in ωB97M-V, 0.55 (23%) in ωB97M(2) and 0.35 (15%) in CCSD(T). So ωB97M-V missed our pass mark (0.5 eV and 15%). On the 26 reactions by which the slabs' methods were checked, the mean absolute error was 0.72 eV (21% of the mean size) in ωB97M-V, 0.85 (25%) in ωB97M(2) and 0.32 (9.4%) in CCSD(T). On the 3 that burn ligands, the mean absolute error was 1.68 eV (2.7% of the mean size) in ωB97M-V, 1.68 (2.7%) in ωB97M(2) and 0.32 (2.1%) in CCSD(T) (on the 1 that gave a value). No scored case had Rh or Ir.", "enthalpy_at_25_°C_eV": {"CCSD(T)": -14.01, "ωB97M-V": -14.03, "ωB97M(2)": -13.41}}}, "doses": [{"dose": "Ir(hfac)(CO)2", "sum": "Ir(hfac)(CO)2(g) + C* → Ir(s) + 2 CC(CF3)O* + 2 CO(g) + 1/2 H2(g)", "steps": [{"step": "Ir(hfac)(CO)2(g) → Ir(hfac)(CO)2*", "rev-vdW-DF2": [-2.85, 0.0, 3.6, 3.5, 3.5], "r²SCAN+rVV10": [-3.62, 0.0, 3.6, 3.5, 3.5], "optB88-vdW": [-2.84, 0.0, 3.6, 3.5, 3.5], "RPBE": [-0.07, 0.0, -2.3, -2.4, -2.4]}, {"step": "Ir(hfac)(CO)2* → Ir(hfac)(CO)* + CO*", "rev-vdW-DF2": [-0.17, 0.32, 9.6, 10.3, 10.7], "r²SCAN+rVV10": [-0.23, 0.28, 10.1, 10.6, 11.0], "optB88-vdW": [-0.2, 0.3, 9.8, 10.4, 10.8], "RPBE": [-0.38, 0.22, 10.6, 11.1, 11.4], "bonds_at_the_saddle": "Ir–C 2.92 Å", "log10_prefactor": 13.1}, {"step": "Ir(hfac)(CO)* → Ir(CO)* + hfac*", "note": "Its top is the highest of several saddles.", "rev-vdW-DF2": [0.27, 0.68, 5.7, 6.9, 7.8], "r²SCAN+rVV10": [0.24, 0.67, 5.9, 7.1, 7.9], "optB88-vdW": [0.35, 0.74, 5.1, 6.4, 7.4], "RPBE": [0.34, 0.74, 5.1, 6.4, 7.4], "bonds_at_the_saddle": "Ir–O 3.19 Å", "log10_prefactor": 13.0}, {"step": "hfac* → CHC(CF3)O* + CF3CO*", "rev-vdW-DF2": [-0.39, 0.44, 8.8, 9.6, 10.2], "r²SCAN+rVV10": [-0.33, 0.55, 7.6, 8.6, 9.3], "optB88-vdW": [-0.39, 0.38, 9.4, 10.1, 10.6], "RPBE": [-1.02, 0.1, 12.4, 12.6, 12.7], "bonds_at_the_saddle": "C–C 2.14 Å", "log10_prefactor": 13.5}, {"step": "CHC(CF3)O* → CC(CF3)O* + H*", "rev-vdW-DF2": [0.11, 0.6, 8.2, 9.1, 9.7], "r²SCAN+rVV10": [-0.02, 0.49, 9.4, 10.1, 10.5], "optB88-vdW": [0.19, 0.71, 7.1, 8.2, 8.9], "RPBE": [0.34, 0.85, 5.6, 6.9, 7.9], "bonds_at_the_saddle": "C–H 1.54 Å", "log10_prefactor": 14.4}, {"step": "CF3CO* + C* → CC(CF3)O*", "rev-vdW-DF2": [0.12, 0.76, 4.9, 6.3, 7.3], "r²SCAN+rVV10": [0.22, 0.85, 4.0, 5.5, 6.6], "optB88-vdW": [0.13, 0.78, 4.7, 6.1, 7.1], "RPBE": [0.18, 0.81, 4.3, 5.8, 6.9], "bonds_at_the_saddle": "C–C 2.04 Å", "log10_prefactor": 13.0}, {"step": "Ir(CO)* → Ir* + CO*", "rev-vdW-DF2": [0.11, 0.48, 7.4, 8.2, 8.8], "r²SCAN+rVV10": [0.08, 0.45, 7.6, 8.4, 9.0], "optB88-vdW": [0.12, 0.52, 6.9, 7.9, 8.5], "RPBE": [0.26, 0.73, 4.7, 6.0, 7.0], "bonds_at_the_saddle": "Ir–C 2.27 Å", "log10_prefactor": 12.4}, {"step": "CO* → CO(g)", "times": "2", "rev-vdW-DF2": [2.18, 2.18, -6.5, -2.7, 0.0], "r²SCAN+rVV10": [2.43, 2.43, -9.2, -4.8, -1.8], "optB88-vdW": [2.13, 2.13, -6.0, -2.3, 0.4], "RPBE": [1.8, 1.8, -2.5, 0.7, 2.9], "log10_prefactor": 16.5}, {"step": "2 H* → H2*", "times": "1/2", "rev-vdW-DF2": [0.96, 1.01, 4.0, 6.0, 7.3], "r²SCAN+rVV10": [1.18, 1.19, 2.2, 4.4, 6.0], "optB88-vdW": [0.88, 0.95, 4.7, 6.5, 7.8], "RPBE": [0.77, 0.93, 4.9, 6.7, 7.9], "bonds_at_the_saddle": "H–H 0.76 Å", "log10_prefactor": 14.9}, {"step": "H2* → H2(g)", "times": "1/2", "rev-vdW-DF2": [0.05, 0.05, 11.1, 11.0, 11.0], "r²SCAN+rVV10": [0.06, 0.06, 11.0, 10.9, 10.9], "optB88-vdW": [0.06, 0.06, 11.0, 10.9, 10.9], "RPBE": [-0.02, 0.0, 11.8, 11.6, 11.5], "log10_prefactor": 11.4}, {"step": "Ir* → Ir(s)", "reaction_energy_eV": {"rev-vdW-DF2": -1.83, "r²SCAN+rVV10": -1.93, "optB88-vdW": -1.73, "RPBE": -1.72}}]}, {"dose": "O2", "sum": "2 CC(CF3)O* + 7/2 O2(g) → 3 CF2O(g) + 3 CO2(g)", "steps": [{"step": "CC(CF3)O* → CF3CO* + C*", "times": "2", "rev-vdW-DF2": [-0.12, 0.64, 6.4, 7.6, 8.4], "r²SCAN+rVV10": [-0.22, 0.62, 6.6, 7.8, 8.6], "optB88-vdW": [-0.13, 0.65, 6.3, 7.5, 8.4], "RPBE": [-0.18, 0.63, 6.5, 7.7, 8.5], "bonds_at_the_saddle": "C–C 2.04 Å", "log10_prefactor": 13.3}, {"step": "O2(g) → O2*", "times": "7/2", "rev-vdW-DF2": [-1.59, 0.0, 5.2, 5.1, 5.1], "r²SCAN+rVV10": [-1.55, 0.0, 5.2, 5.1, 5.1], "optB88-vdW": [-1.61, 0.0, 5.2, 5.1, 5.1], "RPBE": [-0.87, 0.0, 5.2, 5.1, 5.1]}, {"step": "O2* → 2 O*", "times": "7/2", "rev-vdW-DF2": [-2.37, 0.13, 11.9, 12.1, 12.3], "r²SCAN+rVV10": [-2.57, 0.22, 10.9, 11.3, 11.6], "optB88-vdW": [-2.37, 0.1, 12.2, 12.4, 12.5], "RPBE": [-2.16, 0.13, 11.8, 12.1, 12.2], "bonds_at_the_saddle": "O–O 1.68 Å", "log10_prefactor": 13.2}, {"step": "CF3CO* + O* → CF3C(O)O*", "times": "2", "rev-vdW-DF2": [-0.32, 0.9, 3.4, 5.0, 6.2], "r²SCAN+rVV10": [-0.3, 1.0, 2.4, 4.2, 5.5], "optB88-vdW": [-0.33, 0.9, 3.5, 5.1, 6.3], "RPBE": [-0.57, 1.02, 2.1, 4.0, 5.3], "bonds_at_the_saddle": "C–O 1.92 Å", "log10_prefactor": 13.0}, {"step": "CF3C(O)O* → CF2C(O)O* + F*", "times": "2", "rev-vdW-DF2": [0.48, 1.44, -1.9, 0.7, 2.5], "r²SCAN+rVV10": [0.33, 1.49, -2.6, 0.2, 2.1], "optB88-vdW": [0.45, 1.39, -1.5, 1.0, 2.8], "RPBE": [0.95, 1.77, -5.6, -2.3, 0.0], "bonds_at_the_saddle": "C–F 2.08 Å", "log10_prefactor": 13.3}, {"step": "CF2C(O)O* → CFC(O)O* + F*", "times": "2", "rev-vdW-DF2": [-0.05, 0.46, 8.4, 9.3, 9.9], "r²SCAN+rVV10": [0.06, 0.58, 7.2, 8.3, 9.0], "optB88-vdW": [-0.09, 0.4, 9.0, 9.8, 10.3], "RPBE": [-0.25, 0.31, 10.1, 10.6, 11.0], "bonds_at_the_saddle": "C–F 1.74 Å", "log10_prefactor": 13.3}, {"step": "CFC(O)O* → CC(O)O* + F*", "times": "2", "rev-vdW-DF2": [-0.03, 0.57, 7.4, 8.4, 9.1], "r²SCAN+rVV10": [-0.07, 0.58, 7.2, 8.3, 9.0], "optB88-vdW": [-0.02, 0.55, 7.5, 8.5, 9.2], "RPBE": [-0.08, 0.59, 7.1, 8.2, 8.9], "bonds_at_the_saddle": "C–F 1.97 Å", "log10_prefactor": 13.4}, {"step": "CC(O)O* → CO2* + C*", "times": "2", "rev-vdW-DF2": [-0.21, 0.53, 8.1, 9.1, 9.8], "r²SCAN+rVV10": [-0.23, 0.52, 8.2, 9.2, 9.8], "optB88-vdW": [-0.26, 0.51, 8.3, 9.2, 9.9], "RPBE": [-0.51, 0.56, 7.8, 8.9, 9.6], "bonds_at_the_saddle": "C–C 2.01 Å", "log10_prefactor": 13.8}, {"step": "C* + F* → CF*", "times": "3", "rev-vdW-DF2": [-0.6, 0.97, 2.4, 4.2, 5.5], "r²SCAN+rVV10": [-0.49, 1.09, 1.1, 3.1, 4.6], "optB88-vdW": [-0.56, 0.99, 2.1, 4.0, 5.3], "RPBE": [-0.67, 0.98, 2.3, 4.1, 5.4], "bonds_at_the_saddle": "C–F 1.87 Å", "log10_prefactor": 12.7}, {"step": "CF* + F* → CF2*", "times": "3", "rev-vdW-DF2": [0.57, 0.91, 2.9, 4.6, 5.7], "r²SCAN+rVV10": [0.62, 0.94, 2.5, 4.3, 5.5], "optB88-vdW": [0.56, 0.89, 3.0, 4.7, 5.9], "RPBE": [0.56, 0.95, 2.4, 4.2, 5.4], "bonds_at_the_saddle": "F–C 1.81 Å", "log10_prefactor": 12.5}, {"step": "CF2* + O* → CF2O*", "times": "3", "rev-vdW-DF2": [-0.01, 0.77, 4.7, 6.2, 7.2], "r²SCAN+rVV10": [-0.03, 0.82, 4.2, 5.7, 6.8], "optB88-vdW": [-0.02, 0.75, 4.9, 6.3, 7.3], "RPBE": [-0.03, 0.73, 5.1, 6.5, 7.5], "bonds_at_the_saddle": "O–C 2.07 Å", "log10_prefactor": 13.0}, {"step": "CF2O* → CF2O(g)", "times": "3", "rev-vdW-DF2": [0.48, 0.48, 12.8, 13.1, 13.1], "r²SCAN+rVV10": [0.77, 0.77, 9.6, 11.0, 11.9], "optB88-vdW": [0.49, 0.49, 12.6, 13.1, 13.1], "RPBE": [-0.44, 0.0, 13.0, 13.1, 13.1], "log10_prefactor": 17.3}, {"step": "C* + O* → CO*", "rev-vdW-DF2": [-1.25, 1.87, -6.5, -3.0, -0.6], "r²SCAN+rVV10": [-1.18, 2.06, -8.5, -4.7, -2.0], "optB88-vdW": [-1.36, 1.87, -6.5, -3.0, -0.6], "RPBE": [-1.66, 1.83, -6.0, -2.6, -0.3], "bonds_at_the_saddle": "C–O 1.82 Å", "log10_prefactor": 13.4}, {"step": "CO* + O* → CO2*", "rev-vdW-DF2": [0.8, 1.28, -0.9, 1.5, 3.2], "r²SCAN+rVV10": [0.99, 1.42, -2.3, 0.4, 2.2], "optB88-vdW": [0.75, 1.3, -1.0, 1.4, 3.0], "RPBE": [0.36, 1.35, -1.5, 1.0, 2.7], "bonds_at_the_saddle": "O–C 1.76 Å", "log10_prefactor": 12.8}, {"step": "CO2* → CO2(g)", "times": "3", "rev-vdW-DF2": [0.17, 0.17, 12.3, 12.5, 12.6], "r²SCAN+rVV10": [0.26, 0.26, 11.4, 11.7, 11.9], "optB88-vdW": [0.22, 0.22, 11.8, 12.0, 12.2], "RPBE": [-0.1, 0.0, 13.0, 13.1, 13.1], "log10_prefactor": 14.0}]}, {"dose": "CH3OH", "sum": "CH3OH(g) → H2(g) + H2O(g) + C*", "steps": [{"step": "CH3OH(g) → CH3OH*", "rev-vdW-DF2": [-0.71, 0.0, 5.2, 5.1, 5.1], "r²SCAN+rVV10": [-0.9, 0.0, 5.2, 5.1, 5.1], "optB88-vdW": [-0.73, 0.0, 5.2, 5.1, 5.1], "RPBE": [-0.04, 0.0, 1.5, 1.7, 1.8]}, {"step": "CH3OH* → CH2OH* + H*", "rev-vdW-DF2": [-0.22, 0.72, 6.8, 7.9, 8.7], "r²SCAN+rVV10": [-0.32, 0.75, 6.5, 7.7, 8.5], "optB88-vdW": [-0.16, 0.81, 5.9, 7.1, 8.1], "RPBE": [-0.01, 0.75, 6.5, 7.7, 8.5], "bonds_at_the_saddle": "C–H 1.53 Å", "log10_prefactor": 14.3}, {"step": "CH2OH* → CH2* + OH*", "note": "In DFT further bonds parted beyond its top.", "rev-vdW-DF2": [0.11, 0.77, 7.2, 8.6, 9.5], "r²SCAN+rVV10": [0.06, 0.79, 7.1, 8.4, 9.4], "optB88-vdW": [0.13, 0.71, 7.9, 9.1, 9.9], "RPBE": [0.18, 0.7, 8.0, 9.2, 10.0], "bonds_at_the_saddle": "C–O 2.77 Å", "log10_prefactor": 15.3}, {"step": "CH2* → CH* + H*", "rev-vdW-DF2": [-0.74, 0.07, 12.2, 12.3, 12.4], "r²SCAN+rVV10": [-0.85, 0.06, 12.4, 12.4, 12.5], "optB88-vdW": [-0.67, 0.11, 11.9, 12.0, 12.1], "RPBE": [-0.67, 0.1, 11.9, 12.0, 12.2], "bonds_at_the_saddle": "C–H 1.13 Å", "log10_prefactor": 13.0}, {"step": "CH* → C* + H*", "rev-vdW-DF2": [0.47, 1.1, 2.6, 4.5, 5.8], "r²SCAN+rVV10": [0.37, 1.05, 3.2, 4.9, 6.2], "optB88-vdW": [0.5, 1.17, 1.9, 3.9, 5.3], "RPBE": [0.54, 1.17, 1.9, 3.9, 5.3], "bonds_at_the_saddle": "C–H 1.53 Å", "log10_prefactor": 14.2}, {"step": "2 H* → H2*", "values": "as above"}, {"step": "H2* → H2(g)", "values": "as above"}, {"step": "2 OH* → H2O* + O*", "rev-vdW-DF2": [-0.49, 0.0, 13.0, 13.1, 13.1], "r²SCAN+rVV10": [-0.47, 0.0, 13.0, 13.1, 13.1], "optB88-vdW": [-0.48, 0.0, 13.0, 13.1, 13.1], "RPBE": [-0.58, 0.0, 13.0, 13.1, 13.1], "bonds_at_the_saddle": "O–H 1.23 Å, H–O 1.20 Å", "log10_prefactor": 13.1}, {"step": "H2O* → H2O(g)", "rev-vdW-DF2": [0.53, 0.53, 10.0, 10.8, 11.3], "r²SCAN+rVV10": [0.7, 0.7, 8.2, 9.3, 10.1], "optB88-vdW": [0.52, 0.52, 10.1, 10.9, 11.4], "RPBE": [0.08, 0.08, 13.0, 13.1, 13.1], "log10_prefactor": 15.5}, {"step": "H* + O* → OH*", "rev-vdW-DF2": [0.26, 1.18, 1.0, 3.1, 4.6], "r²SCAN+rVV10": [0.29, 1.33, -0.6, 1.8, 3.5], "optB88-vdW": [0.25, 1.21, 0.7, 2.9, 4.4], "RPBE": [0.2, 1.17, 1.1, 3.2, 4.7], "bonds_at_the_saddle": "O–H 1.43 Å", "log10_prefactor": 13.5}]}]}, "competing_reactions": {"fastest_steps_of_each_reactant_and_ligand": {"Ir(hfac)(CO)2*": [{"step": "Ir(hfac)(CO)2* → Ir(hfac)(CO)* + CO*", "values": "as above"}, {"step": "Ir(hfac)(CO)2* → Ir(CO)2* + hfac*", "note": "Its top is the highest of several saddles.", "rev-vdW-DF2": [0.14, 0.85, 4.2, 5.8, 6.9], "r²SCAN+rVV10": [0.12, 0.81, 4.6, 6.1, 7.2], "optB88-vdW": [0.18, 0.87, 3.9, 5.6, 6.7], "RPBE": [-0.08, 0.88, 3.9, 5.5, 6.7], "bonds_at_the_saddle": "Ir–O 2.31 Å", "log10_prefactor": 13.3}, {"step": "Ir(hfac)(CO)2* → Ir(CF3C(O)CC(CF3)O)(CO)2* + H*", "rev-vdW-DF2": [-0.1, 1.06, 3.5, 5.3, 6.6], "r²SCAN+rVV10": [-0.16, 1.05, 3.7, 5.4, 6.7], "optB88-vdW": [0.01, 1.18, 2.2, 4.2, 5.6], "RPBE": [-0.15, 1.0, 4.1, 5.8, 7.0], "bonds_at_the_saddle": "C–H 1.47 Å", "log10_prefactor": 14.6}, {"step": "Ir(hfac)(CO)2* → Ir(hfac)(CO)2(g)", "rev-vdW-DF2": [2.85, 2.85, -10.7, -5.4, -1.8], "r²SCAN+rVV10": [3.62, 3.62, -18.9, -12.2, -7.5], "optB88-vdW": [2.84, 2.84, -10.7, -5.4, -1.7], "RPBE": [0.07, 0.07, 13.0, 13.1, 13.1], "log10_prefactor": 19.6}], "O2*": [{"step": "O2* → 2 O*", "values": "as above"}, {"step": "O2* → O2(g)", "rev-vdW-DF2": [1.59, 1.59, 0.3, 3.2, 5.1], "r²SCAN+rVV10": [1.55, 1.55, 0.8, 3.6, 5.5], "optB88-vdW": [1.61, 1.61, 0.2, 3.0, 5.0], "RPBE": [0.87, 0.87, 8.0, 9.5, 10.5], "log10_prefactor": 17.2}], "CH3OH*": [{"step": "hfac* + CH3OH* → Hhfac* + CH3O*", "rev-vdW-DF2": [0.13, 0.13, 11.0, 11.3, 11.5], "r²SCAN+rVV10": [0.12, 0.12, 11.0, 11.3, 11.5], "optB88-vdW": [0.15, 0.15, 10.7, 11.1, 11.3], "RPBE": [0.28, 0.28, 9.4, 9.9, 10.3], "bonds_at_the_saddle": "O–H 1.57 Å, O–H 1.05 Å", "log10_prefactor": 12.4}, {"step": "CH3OH* → CH3OH(g)", "rev-vdW-DF2": [0.71, 0.71, 9.6, 10.7, 11.4], "r²SCAN+rVV10": [0.9, 0.9, 7.5, 9.0, 10.0], "optB88-vdW": [0.73, 0.73, 9.4, 10.5, 11.3], "RPBE": [0.04, 0.04, 13.0, 13.1, 13.1], "log10_prefactor": 16.9}, {"step": "CH3OH* → CH2OH* + H*", "values": "as above"}], "CO*": [{"step": "CO* → CO(g)", "values": "as above"}, {"step": "CO* → C* + O*", "rev-vdW-DF2": [1.25, 3.12, -20.5, -14.8, -10.8], "r²SCAN+rVV10": [1.18, 3.24, -21.8, -15.9, -11.8], "optB88-vdW": [1.36, 3.23, -21.7, -15.8, -11.7], "RPBE": [1.66, 3.49, -24.5, -18.1, -13.6], "bonds_at_the_saddle": "C–O 1.82 Å", "log10_prefactor": 12.6}], "hfac*": [{"step": "hfac* + CH3OH* → Hhfac* + CH3O*", "values": "as above"}, {"step": "hfac* → CHC(CF3)O* + CF3CO*", "values": "as above"}, {"step": "hfac* → CF3C(O)CC(CF3)O* + H*", "rev-vdW-DF2": [-0.09, 0.68, 7.6, 8.6, 9.4], "r²SCAN+rVV10": [-0.07, 0.7, 7.4, 8.5, 9.3], "optB88-vdW": [-0.1, 0.78, 6.6, 7.8, 8.6], "RPBE": [-0.44, 0.65, 7.9, 8.9, 9.6], "bonds_at_the_saddle": "C–H 1.54 Å", "log10_prefactor": 14.6}]}, "the_precursor_alone": {"about": "One dose and purge of the precursor on the clean face at 400 °C, in rev-vdW-DF2's simulation.", "gases_given_off_less_taken_up_per_nm2": {"CO(g)": 6.2, "Ir(hfac)(CO)2(g)": -3.1, "CF3CHO(g)": 2.1, "H2(g)": 0.48, "CO2(g)": 0.32, "HF(g)": 0.11, "O2(g)": 0.1}, "left_on_each_nm2": {"CF*": 4.5, "CF3C(O)CC(CF3)O*": 1.1, "O*": 0.77, "CC(CF3)O*": 0.41, "CF3CO*": 0.15}, "one_of_its_routes": "Ir(hfac)(CO)2(g) → Ir(s) + CF3C(O)CC(CF3)O* + 2 CO(g) + 1/2 H2(g)", "steps": [{"step": "Ir(hfac)(CO)2(g) → Ir(hfac)(CO)2*", "values": "as above"}, {"step": "Ir(hfac)(CO)2* → Ir(hfac)(CO)* + CO*", "values": "as above"}, {"step": "Ir(hfac)(CO)* → Ir(CO)* + hfac*", "values": "as above"}, {"step": "hfac* → CF3C(O)CC(CF3)O* + H*", "values": "as above"}, {"step": "Ir(CO)* → Ir* + CO*", "values": "as above"}, {"step": "CO* → CO(g)", "times": "2", "values": "as above"}, {"step": "2 H* → H2*", "times": "1/2", "values": "as above"}, {"step": "H2* → H2(g)", "times": "1/2", "values": "as above"}, {"step": "Ir* → Ir(s)", "values": "as above"}]}, "by_thermodynamics": {"about": "Each reactant's most favourable overall reaction by itself or with the film, whatever its rate, among the calculated solids and this network's gases, by rev-vdW-DF2's free energy at 300 °C.", "Ir(hfac)(CO)2": {"reaction": "Ir(hfac)(CO)2(g) → Ir(s) + 15/4 C(s) + 5/4 CF4(g) + 2 CO2(g) + HF(g)", "electronic energy, and free energy at 200, 300 and 400 °C with each gas at 1 bar, in eV": {"rev-vdW-DF2": [-3.37, -5.46, -5.87, -6.27], "r²SCAN+rVV10": [-3.36, -5.46, -5.87, -6.27], "optB88-vdW": [-3.18, -5.28, -5.68, -6.08], "RPBE": [-3.02, -5.12, -5.53, -5.93]}, "agreement": "The functionals agree on the sign at 300 °C, where they differ by up to 0.34 eV, or 6% of its mean size."}, "O2": {"reaction": "Ir(s) + O2(g) → IrO2(s)", "electronic energy, and free energy at 200, 300 and 400 °C with each gas at 1 bar, in eV": {"rev-vdW-DF2": [-2.81, -1.81, -1.61, -1.41], "r²SCAN+rVV10": [-2.98, -1.98, -1.78, -1.58], "optB88-vdW": [-3.06, -2.06, -1.87, -1.67], "RPBE": [-1.8, -0.8, -0.61, -0.41]}, "agreement": "The functionals agree on the sign at 300 °C, where they differ by up to 1.26 eV, or 86% of its mean size."}, "CH3OH": {"reaction": "CH3OH(g) → 1/4 CO2(g) + 3/4 CH4(g) + 1/2 H2O(g)", "electronic energy, and free energy at 200, 300 and 400 °C with each gas at 1 bar, in eV": {"rev-vdW-DF2": [-0.68, -0.99, -1.04, -1.09], "r²SCAN+rVV10": [-0.7, -1.01, -1.06, -1.11], "optB88-vdW": [-0.68, -0.99, -1.04, -1.1], "RPBE": [-0.78, -1.09, -1.15, -1.2]}, "agreement": "The functionals agree on the sign at 300 °C, where they differ by up to 0.11 eV, or 10% of its mean size."}}, "decomposition_in_the_gas": {"method": "Single points in Gaussian bases in our DFT code, on PBE0-D3(BJ) structures, for the single steps that a search with the learned potential OrbMol-v2 found likeliest. Saddles have transition-state theory's rates, and bonds that break without one a ceiling, from rejoining at every collision. The rates are for 10 Pa of the vapour in 100 Pa of N2, and are forward ones alone, so less is lost where the products rejoin. Surfaces, chains and routes of several steps aren't counted, and can be far faster. Against 5 measured rates of silanes' and aluminium alkyls' eliminations at high pressure, the rates were off by a mean factor of 18.1 in ωB97M-V, 19.8 in PBE0-D3(BJ) and 86.0 in r²SCAN-D4. As free-energy barriers, in ωB97M-V, 8 differences between them of over 0.2 eV (0.68 on average) were 29% off, and 100% had the right sign. So ωB97M-V missed our pass mark (tenfold, with differences under 50% off and 85% right in sign). No transition metal's rate was checked, nor the slowing at low pressure. These rates aren't in the simulation.", "Ir(hfac)(CO)2": {"fastest_at_400_°C": "Ir(hfac)(CO)2 → Ir(hfac)(CO) + CO", "log10 of a ceiling on the calculated channels' forward rate per second at 200, 300 and 400 °C": {"ωB97M-V": [-11.9, -6.6, -2.9], "PBE0-D3(BJ)": [-14.6, -9.0, -4.9], "r²SCAN-D4": [-12.3, -7.7, -4.5], "ωB97M(2)": [-13.8, -8.2, -4.3], "CCSD(T)": [-13.0, -7.5, -3.6]}}, "O2": {"fastest_at_400_°C": "O2 → 2 O", "log10 of a ceiling on the calculated channels' forward rate per second at 200, 300 and 400 °C": {"ωB97M-V": [-48.3, -38.7, -32.0], "PBE0-D3(BJ)": [-49.1, -39.4, -32.5], "r²SCAN-D4": [-51.4, -41.2, -34.1], "ωB97M(2)": [-47.9, -38.4, -31.7], "CCSD(T)": [-45.8, -36.6, -30.2]}}, "CH3OH": {"fastest_at_400_°C": "CH3OH → CH3 + OH", "log10 of a ceiling on the calculated channels' forward rate per second at 200, 300 and 400 °C": {"ωB97M-V": [-27.2, -20.1, -15.0], "PBE0-D3(BJ)": [-26.3, -19.3, -14.4], "r²SCAN-D4": [-24.5, -17.9, -13.2], "ωB97M(2)": [-27.5, -20.3, -15.2], "CCSD(T)": [-26.8, -19.7, -14.8]}}}}, "simulated_growth": {"about": "Simulated every 25 °C. Growth is the metal's atoms a nm² in the last cycle, and counts from 0.15. It's unlimited, as in chemical vapour deposition, if it's over 30 or if a dose of the precursor by itself still deposits over a quarter as much after 200 to 1,900 s of it, on the shared steps, which lack any traps or routes that this cycle's add. That deposit may then still be changing, by tenfold or more. What one reactant deposits otherwise is named at about that share, and etching is a net loss of the metal. Such rates assume an endless supply of gas. Self-limited growth needn't be saturated, since the cycle may clear the residues that stop a reactant by itself. A window is where growth is self-limited, the metal's share of the deposit is within 9 at.% of the film's, the precursor doesn't go on depositing with its residues, and no foreign solid is named. One is named only if it's favoured at the end of every dose (in unlimited growth, of the precursor's), among the elements and the incomplete set of compounds, nearly all binary, that were calculated. The face also has to hold over one atom a nm² of each of its foreign elements, even if only in whole ligands, so a solid may be favoured within a window too. Of several, the one that gains most for each of its atoms is named, though another may be more stable. All four functionals put every checked deposition from a halide, a carbonyl or RuO4 too far uphill, by about half of its enthalpy's mean size, so a lack of growth, or etching, may be false even where they agree.", "doubt": "The precursor's carbon has no sink in the model's main runs, so any that stays shuts the face, and limits the growth by assumption. A lack of deposition by the precursor alone, or a window's upper end, is therefore no sign that it's stable. In the other limit, if its carbon can also become graphite with no barrier, which may be too easy, the precursor alone still stops up to 650 °C in rev-vdW-DF2. Other residues, or fragments that don't reach bare C, can still shut the face, so that is no sign of stability either. IrO2 or IrO3 leaves as fast as its vapour pressure in the model allows at 325 to 650 °C in rev-vdW-DF2; 500 to 650 °C in r²SCAN+rVV10; 325 to 650 °C in optB88-vdW. That rate is an upper bound, and the pressure can be several powers of ten off, so any etching, onset or end of growth there is unsure. Up to 400 °C the film is etched as IrO3 in only some functionals (375 to 400 °C in rev-vdW-DF2; 400 °C in optB88-vdW; 50 to 400 °C in RPBE), so that may be their error. At 50 °C that gas's vapour pressure is about 1e-21 Pa in rev-vdW-DF2, 1e-30 Pa in r²SCAN+rVV10, 1e-22 Pa in optB88-vdW and 1e2 Pa in RPBE. Whether rev-vdW-DF2 has a window rests on which adsorbates are assumed to crowd each other.", "rev-vdW-DF2": {"outcomes": {"50 to 150 °C": "no growth of Ir, with solid C favoured", "175 °C": "no growth of Ir", "200 to 325 °C": "self-limited growth", "350 °C": "no growth of Ir", "375 to 650 °C": "etching"}, "°C": [100, 150, 200, 250, 300, 350, 400], "Ir in a cycle": [0, 0, 0.38, 2.7, 1.1, 0.081, -5.8], "Ir from the precursor alone, with no sink for its carbon": [0, 0.011, 0, 0, 0, 0, 0], "Ir from the precursor alone, if its residues can form solids, and its carbon graphite, with no barrier": [0, 0.013, 0, 0, 0, 0, 0], "C left in broken ligands by its first dose": [6.0, 6.3, 6.9, 11, 12, 12, 11], "at_175_°C_where_the_cycles_give_no_growth": {"left_on_each_nm2": {"CO*": 7.5, "CF3C(O)O*": 0.076}, "most_limiting_step": "CO* → CO(g), in the dose and purge of CH3OH. Its barrier on the bare face is 2.18 eV. Made ten times faster both ways, it raises the growth a few cycles later from 0.11 to 0.41, the most of 39 tried that pile up no residue. Over the last 20 of 200 more cycles the mean growth is 0.41 with that haste, and 0.11 without."}}, "r²SCAN+rVV10": {"outcomes": {"50 to 175 °C": "no growth of Ir, with solid C favoured", "200 °C": "self-limited growth, with solid C favoured", "225 to 550 °C": "self-limited growth", "575 to 650 °C": "etching"}, "°C": [100, 150, 200, 250, 300, 350, 400], "Ir in a cycle": [0, 0, 0.23, 1.6, 2.7, 0.96, 0.75], "Ir from the precursor alone, with no sink for its carbon": [0, 0, 0, 0, 0, 0, 0], "Ir from the precursor alone, if its residues can form solids, and its carbon graphite, with no barrier": [0, 0, 0.0057, 0, 0, 0, 0], "C left in broken ligands by its first dose": [6.8, 6.3, 6.6, 8.8, 12, 12, 12], "at_175_°C_where_the_cycles_give_no_growth": {"left_on_each_nm2": {"O*": 11, "CF3C(O)O*": 5.4}, "most_limiting_step": "The face is still slowly filling with C, F and O, of which the doses remove less than they bring."}}, "optB88-vdW": {"outcomes": {"50 to 175 °C": "no growth of Ir, with solid C favoured", "200 to 225 °C": "self-limited growth, with solid C favoured", "250 to 375 °C": "self-limited growth", "400 to 650 °C": "etching"}, "°C": [100, 150, 200, 250, 300, 350, 400], "Ir in a cycle": [0, 0, 0.57, 1.1, 0.84, 1.7, -0.22], "Ir from the precursor alone, with no sink for its carbon": [0, 0.016, 0, 0, 0, 0, 0], "Ir from the precursor alone, if its residues can form solids, and its carbon graphite, with no barrier": [0, 0.018, 0, 0, 0, 0, 0], "still_changing_in_the_last_cycle": "50 °C", "C left in broken ligands by its first dose": [6.4, 6.5, 7.6, 12, 13, 13, 12], "at_175_°C_where_the_cycles_give_no_growth": {"left_on_each_nm2": {"CF3C(O)O*": 5.0, "O*": 2.3, "CO*": 0.19, "CH*": 0.18}, "most_limiting_step": "CF3C(O)O* → CF2C(O)O* + F*, in the dose and purge of O2. Its barrier on the bare face is 1.39 eV. Made ten times faster both ways, it raises the growth a few cycles later from 0.047 to 0.17, the most of 46 tried that pile up no residue. Over the last 20 of 200 more cycles the mean growth is 0.17 with that haste, and 0.047 without."}}, "RPBE": {"outcomes": {"50 to 650 °C": "etching"}, "°C": [100, 150, 200, 250, 300, 350, 400], "Ir in a cycle": [-40, -280, -1300, -4600, -12000, -26000, -49000], "Ir from the precursor alone, with no sink for its carbon": [0, 0, 0, 0, 0, 0, 0], "Ir from the precursor alone, if its residues can form solids, and its carbon graphite, with no barrier": [0, 0, 0, 0, 0, 0, 0], "C left in broken ligands by its first dose": [0, 0, 0, 0, 0, 0, 0]}, "rev-vdW-DF2, if every adsorbate crowds every other": {"50 to 300 °C": "no growth of Ir, with solid C favoured", "325 to 350 °C": "self-limited growth, with solid C favoured", "375 to 400 °C": "etching, with solid C favoured", "425 to 650 °C": "etching"}}, "one_simulated_cycle": {"about": "Cycle 3 of rev-vdW-DF2's simulation at 275 °C, on each nm². Only the largest amounts are given.", "doses": [{"dose": "Ir(hfac)(CO)2", "gases_given_off_less_taken_up": {"CO(g)": 6.8, "Ir(hfac)(CO)2(g)": -2.2, "CF3CHO(g)": 0.68, "H2(g)": 0.65, "HF(g)": 0.28, "CO2(g)": 0.095}, "left_after_its_purge": {"CC(CF3)O*": 3.4, "CH*": 0.78, "CF*": 0.41, "O*": 0.067}}, {"dose": "O2", "gases_given_off_less_taken_up": {"O2(g)": -14, "CO2(g)": 8.7, "CF2O(g)": 2.9, "H2O(g)": 0.35, "HF(g)": 0.096}, "left_after_its_purge": {"O*": 10, "F*": 4.8}}, {"dose": "CH3OH", "gases_given_off_less_taken_up": {"H2(g)": 230, "CH3OH(g)": -120, "CO(g)": 100, "HCHO(g)": 10, "CO2(g)": 7.8, "HF(g)": 4.8, "H2O(g)": 4.6}, "left_after_its_purge": {"CO*": 2.5, "C*": 1.2, "CH*": 0.88}}]}, "simulated_window_up_to_400_°C": {"rev-vdW-DF2": "200 to 325 °C", "r²SCAN+rVV10": "225 to 400 °C", "optB88-vdW": "250 to 375 °C", "RPBE": "none", "agreement": "The functionals disagree on whether there is one.", "rev-vdW-DF2, if every adsorbate crowds every other": "none", "rev-vdW-DF2, if the steps whose tops weren't found have no barrier": "200 to 325 °C", "what the precursor's own deposition leaves of each window if its carbon can also become graphite with no barrier": {"rev-vdW-DF2": "200 to 325 °C", "r²SCAN+rVV10": "225 to 400 °C", "optB88-vdW": "250 to 375 °C"}, "caveat": "Within rev-vdW-DF2's window, a long dose of the precursor by itself favours solid C. It might go on decomposing on that solid, which the model can't show, so a real window may end far lower.", "solids_within_a_cycle": "At 275 °C rev-vdW-DF2 favours solid C after Ir(hfac)(CO)2, by 1.06 eV an atom; and IrO2 after O2, by 0.44 eV an atom; and C after CH3OH, by 0.67 eV an atom. The model keeps such atoms on top, for another dose to remove, so a real film may be less pure, or that solid.", "self-limited growth, without the window's other conditions": {"rev-vdW-DF2": "200 to 325 °C", "r²SCAN+rVV10": "200 to 400 °C", "optB88-vdW": "200 to 375 °C", "RPBE": "none"}}}